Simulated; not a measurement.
{"formula": "RbPd2O3", "space_group": "R-3m", "property": "electric field gradients and quadrupole couplings", "method": {"name": "r²SCAN", "program": "dft", "known_error": "In our tests on 74 crystals, 83 quadrupole couplings of various elements lay typically 10% from the measured ones, and within 25% four times in five, though small ones can be far off."}, "notes": ["The gradients are for atoms at rest. Vzz is the tensor's principal value of largest size. A coupling is the size of eQVzz/h, for the isotope's tabulated quadrupole moment Q (Stone, IAEA, INDC(NDS)-0833, 2021). A site's number counts its element's sites in the structure's order."], "caution": "Some of these results are doubtful; see the notes after them.", "values": {"sites": {"Rb": {"Vzz_1e21_V_per_m2": -10.4, "asymmetry": 0.0, "Vzz_axis": "along c", "isotope": "87Rb", "quadrupole_coupling_size_MHz": 33.6, "highest_NQR_line_MHz": 16.8}, "Pd1": {"Vzz_1e21_V_per_m2": null}, "Pd2": {"Vzz_1e21_V_per_m2": null}, "O": {"Vzz_1e21_V_per_m2": -4.69, "asymmetry": 1.0, "isotope": "17O", "quadrupole_coupling_size_MHz": 2.9, "highest_NQR_line_MHz": 0.768}}}, "structure": {"cell": {"a": 6.157, "c": 19.263}, "sites": [["Rb", "6c", 0, 0, 0.1703], ["Pd", "3a", 0, 0, 0], ["Pd", "9e", 0.5, 0, 0], ["O", "18h", 0.1666, 0.8334, 0.7181]], "relaxed_in": "r²SCAN", "starting_structure": "a calculated one, made by putting other elements into a structure from the Materials Project or the Crystallography Open Database and relaxing it with the learned potential PET-OMat"}, "ground_state": {"method": "r²SCAN", "program": "dft", "energy_above_hull_meV_per_atom": 0, "magnetic_order": "none"}, "notes_on_the_results": {"notes": ["In 10²¹ V/m², Vzz comes out as +0.7 (asymmetry 0.00) at Pd1 and −16.6 (asymmetry 0.33) at Pd2. That isn't given as a value, since it's what is left of large parts that cancel, on which our codes have disagreed.", "Where the asymmetry is near 1, Vzz's sign and axis say little.", "The remaining notes are on the crystal's structure and ground state.", "In our tests on compounds of Rh, Ir, Pd, Pt or Au with oxygen or a halogen, so narrow a gap in r²SCAN was typically 45 to 65% narrower than HSE06's, which may itself be too wide."]}, "run_times": {"this_property": ["r²SCAN single point with electric field gradients (12 atoms, 200 k-points): 16 s on 4 vCPUs (Intel Xeon)."]}}